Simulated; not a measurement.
{"formula": "Sc2IrAl3", "space_group": "R-3m", "property": "optical response and colour of a metal", "method": {"name": "r²SCAN", "program": "dft", "known_error": "In our tests on 21 metals, its reflectance near 633 nm missed the measured one by 4 percentage points in the median, but by 19 to 28 in copper, TiN and AuAl₂, and in an earlier test by 38 in VN."}, "notes": ["The spectrum is that of independent particles, without local fields or spin–orbit coupling. The free electrons' damping isn't calculated, but taken as 0.1 eV. The transitions between bands are smeared by 0.1 eV, and their lifetimes, which would smooth peaks and dips, are left out.", "A reflectance is a flat surface's at normal incidence, and the colour is that of its mirror reflection in daylight. They and ε are means over polarisations. The film is free-standing and has that mean ε, and the sunlight is AM1.5G. The sphere is far smaller than the wavelength, and a value for a range is a mean over photon energy. The dip is the lowest clear local minimum from 390 to 750 nm, and its place is only rough.", "The lowest plasmon is taken as the first energy at which ε₁ rises through zero with an ε₂ under 2, or under 5 if that zero is sharp. The strongest peak of energy loss can lie far higher. Over 8 eV ε₁ often grazes zero, so the plasmon can be many eV wide, and another zero could have counted. Its energy hasn't been tested against measurement."], "caution": "The crystal's structure or ground state is in some doubt; see the notes after the results.", "structure": {"cell": {"a": 5.271, "c": 12.731}, "sites": [["Sc", "6c", 0, 0, 0.373], ["Ir", "3a", 0, 0, 0], ["Al", "9d", 0.5, 0, 0.5]], "relaxed_in": "r²SCAN", "starting_structure": "a calculated one from the Alexandria database"}, "values": {"unscreened_plasma_energy_of_free_electrons_eV": 4.32, "least_unscreened_plasma_energy_over_polarisations_eV": 4.22, "polarisation_of_plasmon_and_onset": "none, as they are those of the mean ε", "lowest_plasmon_eV": 17.0, "interband_onset_eV": null, "reflectance_percent": {"450 nm": 41, "550 nm": 58, "633 nm": 56, "650 nm": 55}, "permittivity_at_633_nm": {"ε1": -3.5, "ε2": 17}, "dip_in_reflectance": {"wavelength_nm": 650, "reflectance_percent": 55}, "interband_ε2": {"0.5 eV": 66, "0.75 eV": 46, "1 eV": 36, "1.25 eV": 30, "1.5 eV": 22, "2 eV": 18, "3 eV": 11, "5 eV": 9.6}, "plasmonic_quality_−ε1/ε2_at_633_nm": 0.2, "colour_CIELAB": {"L*": 80, "a*": -3, "b*": 14, "C*": 15}, "sunlight_absorbed_by_an_opaque_piece_percent": 39, "daylight_through_a_10_nm_film_percent": 30, "width_of_hyperbolic_range_eV": 0.0, "absorption_of_a_small_sphere_in_water_um2_per_um3": {"400 to 700 nm": 21, "700 to 1350 nm": 5.6}, "mean_interband_ε2_from_800_to_2500_nm": 38}, "ground_state": {"method": "r²SCAN", "program": "dft", "energy_above_hull_meV_per_atom": 56, "magnetic_order": "none"}, "notes_on_the_results": {"notes": ["The free electrons' plasma energy is 4.32 eV (4.2 across c and 4.5 along c). The mean ε₁ first rises through zero at 2.82 eV, but with an ε₂ of 9.3 that is too damped to count as a plasmon. The lowest zero that is sharp, or has little loss, is the plasmon at 17.00 eV.", "The mean ε₂ of the transitions between bands is already over 1 at 0.3 eV, the lowest energy that is looked at, so no onset is given. A clear window, in which it stays under 1 just above the plasmon, is looked for only where the plasmon lies under 5 eV.", "The absorption of a small sphere of it in water has no strong, clear peak between 0.5 and 5 eV, but rises to 51 μm² per μm³ by 5 eV. The sphere's plasmon needs ε₁ near −3.5 and a small ε₂.", "From 2.64 eV to 4.13 eV, ε₁ is negative for one polarisation and positive for another, and that is the widest of several such stretches. But to count as hyperbolic it has to be larger in size than ε₂ in both, and no such range is 0.05 eV wide. Within that stretch it comes nearest at 2.89 eV, where ε is 2.4 + 8.7i across c and −3.1 + 11i along c.", "The remaining notes are on the crystal's structure and ground state.", "The crystal lies 56 meV per atom above another structure of this formula, one from OQMD in space group P6_3/mmc."]}, "run_times": {"this_property": ["r²SCAN single point with independent-particle optics (6 atoms, 676 k-points, 338-point k-mesh for the optics, 71 bands, k·p interpolation between the k-points): 39 s on 4 vCPUs (Intel Xeon)."]}}